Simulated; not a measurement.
{"formula": "LaCoSi", "space_group": "P4/nmm", "property": "Raman spectrum", "method": {"name": "harmonic modes at Γ, from force constants by displacements in r²SCAN+rVV10", "program": "The DFT code, with our own scripts for the modes and their symmetries", "known_error": "In our tests on 8 metals, half of 23 measured Raman lines were met within 2.1%, but three were 13 to 15% off."}, "notes": ["Only a few kinds of bond are examined in naming a mode's motion, so it may also stretch others.", "The lines' areas aren't calculated.", "The magnetic order has less symmetry than the atoms, and the modes are averaged over its domains, so any splitting that it causes is left out.", "Scattering by magnons is left out.", "The k-points can move a metal's low modes far: in our tests a denser mesh raised one by half in one metal, and made a large imaginary one real in another.", "The remaining notes are on the crystal's structure and ground state.", "r²SCAN+rVV10 can give a metal moments that are too large, or that the real one lacks, and can choose the wrong order."], "caution": "Some of these results are doubtful; see the notes after them.", "values": {"lines_allowed_by_symmetry": 6, "strongest_line_cm-1": null, "strongest_line_percent_of_area": null, "strongest_line_efficiency_1e-9_per_cm_per_sr": null, "total_efficiency_1e-9_per_cm_per_sr": null, "lines": [{"frequency_cm-1": 100, "symmetry": "Eg", "kinetic_energy_and_motion": "La 96%"}, {"frequency_cm-1": 128, "symmetry": "A1g", "kinetic_energy_and_motion": "La 100%"}, {"frequency_cm-1": 209, "symmetry": "B1g", "kinetic_energy_and_motion": "Co 100%"}, {"frequency_cm-1": 211, "symmetry": "Eg", "kinetic_energy_and_motion": "Co 81%, Si 17%"}, {"frequency_cm-1": 323, "symmetry": "A1g", "kinetic_energy_and_motion": "Si 100%; stretches Co–Si"}, {"frequency_cm-1": 351, "symmetry": "Eg", "kinetic_energy_and_motion": "Si 80%, Co 19%; stretches Co–Si"}], "optical_modes_by_where_symmetry_allows_them": {"Raman": "2A1g + B1g + 3Eg", "infrared": "2A2u + 2Eu"}}, "structure": {"origin_choice": 2, "cell": {"a": 4.042, "c": 7.25}, "sites": [["La", "2c", 0.25, 0.25, 0.3092], ["Co", "2a", 0.75, 0.25, 0], ["Si", "2c", 0.25, 0.25, 0.841]], "relaxed_in": "r²SCAN+rVV10", "starting_structure": "a calculated one from the Materials Project"}, "ground_state": {"method": "r²SCAN+rVV10", "program": "dft", "energy_above_hull_meV_per_atom": 0, "magnetic_order": "antiferromagnetic", "kind_of_order_is_decided_in_this_method": false}, "notes_on_the_results": {"notes": ["In r²SCAN+rVV10 the crystal has no gap, so any laser would be in resonance.", "A separate calculation of its harmonic spectrum, by frozen waves, found no imaginary mode at its own wavevectors.", "The remaining notes are on the crystal's structure and ground state.", "Learned potentials relaxed some other structures of this formula and put them higher, and DFT didn't calculate them, so one may still be lower.", "The magnetic order is undecided, since the lowest states are too close to rank with confidence.", "In its magnetic order, a distortion strains the crystal by up to 1.0%, which is averaged out in the structure that is given."]}, "run_times": {"this_property": ["r²SCAN+rVV10 finite-difference Γ-point phonons with their ground state (12 atoms, 360 k-points, spin-polarised): 19 min on 16 vCPUs (AMD EPYC)."]}}